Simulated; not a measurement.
{"formula": "V3Co5", "space_group": "Cmmm", "property": "magnetocrystalline anisotropy and orbital moments", "method": {"name": "r²SCAN with spin–orbit coupling, in the projected form, by second variation, summed by tetrahedra, without the spins' canting", "program": "dft", "known_error": "On 20 ferromagnetic metals in our tests, given their measured structures and orders, it had the measured easy direction for 16 and the anisotropy constant within a factor of two for 10, but another order can reverse its sign. r²SCAN has no unique form for spins that can tilt. On 60 random magnets with small cells, in the DFT code but with smearing, older PAW data and coarser k-meshes, the spin–orbit part in its multicollinear form, which we trust less, differed from the projected form's by a median of 21%, and had the other sign for 6."}, "notes": ["The anisotropy is for 0 K, and includes the dipolar energy. We haven't tested the orbital moments against measurements.", "An element's sites are numbered as they come in the structure.", "The remaining notes are on the crystal's structure and ground state.", "r²SCAN puts the magnetic metals Cr, Fe and Co too low in energy beside many of their compounds, so one that has been made can seem unstable, most of all where that element is among its competing phases.", "r²SCAN can give a metal moments that are too large, or that the real one lacks, and can choose the wrong order."], "caution": "Some of these results are doubtful; see the notes after them.", "structure": {"cell": {"a": 6.183, "b": 7.501, "c": 3.955}, "sites": [["V", "2a", 0, 0, 0], ["V", "4j", 0, 0.2885, 0.5], ["Co", "2b", 0.5, 0, 0], ["Co", "4e", 0.25, 0.25, 0], ["Co", "4h", 0.2091, 0, 0.5]], "relaxed_in": "r²SCAN", "starting_structure": "a calculated one from the Alexandria database"}, "values": {"anisotropy_constant_MJ_per_m3": 0.018, "anisotropy_energy_meV_per_magnetic_atom": 0.0034, "easy_axis": "c", "hard_axis": "a", "direction_is_clear_of_the_k_point_error": false, "spin_magnetisation_T": 0.58, "orbital_moments_μB": {"spins along c": {"V1": 0.008, "V2": -0.004, "Co1": 0.055, "Co2": 0.045, "Co3": 0.018}, "spins along b": {"V1": -0.004, "V2": 0.005, "Co1": 0.057, "Co2": 0.046, "Co3": 0.019}}}, "ground_state": {"method": "r²SCAN", "program": "dft", "energy_above_hull_meV_per_atom": 70, "magnetic_order": "ferromagnetic"}, "notes_on_the_results": {"notes": ["Spin–orbit coupling is added to the collinear state by second variation. In r²SCAN the spin moments within atomic spheres are V1 0.26, V2 0.19, Co1 1.64, Co2 1.57, Co3 −0.29 μB.", "The easiest direction comes out as c. Spins along b cost 0.0034 meV per magnetic atom more, and along a, the hardest, 0.0197. The barrier between the first two is K = 0.0180 MJ/m³, to within about 0.0098 from the k-points and how they are summed. K is too near its error, so which direction is easier isn't settled.", "In meV per magnetic atom, the energy along b less that along c is made of +0.0219 from spin–orbit coupling in second variation with smearing, +0.0020 from removing the smearing and −0.0204 from the dipolar fields between the atoms (without a sample's shape). Half the change in each element's spin–orbit energy is V −0.0238, Co +0.0449. That splits what two elements cause together equally between them, and would add up to the first part if second order were exact.", "Orbital moments are means over a site's atoms, projected on orthogonalised (Löwdin) atomic orbitals, in second variation, and positive where parallel to the atom's spin.", "The anisotropy field 2|K|/M would be 0.077 T and the hardness 0.26, but no field, magnetic hardness or energy product is given as a value, since K's sign isn't settled.", "The dipolar part is summed over the spin density of the run without spin–orbit coupling. It leaves out each atom's field on itself, taking an atom to be all the points that lie nearest to it. With touching spheres as the atoms, it would be −0.0202 meV per magnetic atom, in place of −0.0204.", "In its projected form, r²SCAN sees the spin density only along the direction that is being tested, so a tilt of the spins away from that direction has no exchange field. Symmetry lets the spins cant when they lie along some of these directions. The projected form leaves out the energy of that canting, which can exceed the whole anisotropy, and reverse its sign.", "The finest k-mesh has 3,456 points. The directions' energies are summed on it by tetrahedra, which have no smearing but converge more slowly with the k-mesh. The density, the spin and orbital moments and the elements' shares have a Gaussian smearing of 0.1 eV. The PAW data and the cutoff, of 561 eV, are the defaults of the DFT code.", "The remaining notes are on the crystal's structure and ground state.", "Learned potentials relaxed some other structures of this formula and put them higher, and DFT didn't calculate them, so one may still be lower."]}, "run_times": {"this_property": ["r²SCAN single point (8 atoms, 432 k-points, spin-polarised): 34 s on 4 vCPUs (Intel Xeon).", "NumPy and SciPy, dipolar sum over the spin density: 3 s on 4 vCPUs (Intel Xeon).", "r²SCAN single point with force-theorem magnetic anisotropy, continued from the converged state (8 atoms, 432 k-points, 3,456-point k-mesh for the non-self-consistent bands, spin-polarised): 4.3 min on 4 vCPUs (Intel Xeon).", "Together these used 20 vCPU-minutes."]}}